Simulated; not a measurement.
{"step": "Ti(N(CH3)2)2Cl2* → Ti(N(CH3)2)Cl2* + N(CH3)2*", "covered_by": "Al*, 24 in the cell, or 17.1 a nm²", "face": "Al₃Ti(110)", "about": "Part of a network of reactions for the thermal atomic layer deposition of Al3Ti on itself. The slab was cut from the crystal at rev-vdW-DF2's lattice (a = 3.833, c = 8.610 Å), and is 8.1 Å thick, with its lowest 57% of atoms held and Al outermost. In rev-vdW-DF2 it had the lowest surface energy of 23 endings of 9 low-index faces that aren't polar, each in its smallest cell, at chemical potentials midway between those of the film's equilibria with its two neighbouring solids. In rev-vdW-DF2's tests of this slab with Cl, CO and an adatom, a finer k-mesh than the energies' moved an energy of adsorption by up to 0.03 eV (1.9%), a wider cell (where the site was the same) by 0.007 eV (0.5%), and more held layers by 0.07 eV (4.5%), where the percentages are of those energies' mean size.", "method": "Plane-wave PAW DFT in our DFT code. rev-vdW-DF2 made the structures and vibrations, from starts that learned potentials proposed, and r²SCAN+rVV10, optB88-vdW and RPBE are single points on those structures. optB88-vdW is close kin to rev-vdW-DF2, so their agreement shows little. RPBE has no dispersion, so it binds large fragments too weakly, to the slab and to each other. A star marks what is adsorbed. Energies are electronic, with no zero-point energy unless they say so. PET-MAD ran with D3 dispersion. The slab is Al66Ti18, with its lowest 48 atoms held, in a cell of 1.40 nm² by 32.5 Å, with a dipole correction. Its k-mesh is 2×2 shifted for structures and 3×3 shifted for energies, which are extrapolated from a Gaussian smearing of 0.2 eV. Each energy had a search for lower electronic states. rev-vdW-DF2's also tested for a magnet, and the other methods have spin only where it found one. In a bond or a structure the slab's atoms are marked (s) and the layer's (l), and z is from the slab's highest atom under the layer alone. Atoms count as bonded within 1.22 times the sum of their covalent radii plus 0.1 Å, and hollows of different stacking aren't told apart. Wavenumbers are with the slab held still, so by the reduced mass the stretch of a bond to one of its atoms is too low, by up to about half where that atom is much the lighter. The layer is held still too, so the stretch of a heavy atom's bond to one of its light atoms can be several times too low. The layer serves as the surface. Its atoms stay near their places in the lowest arrangement found in which all touch the slab, and none of the slab's moves by over about 1.8 Å. Each energy is taken against that layer alone. Whatever the equation names is added to the whole layer. Whether such a layer would form, or last at a process's temperature, isn't tested here. Each reactant and product is at its lowest found, in a cell of its own with the whole layer. But Ti(N(CH3)2)2Cl2* was sought by landing the free molecule, so a lower form may lie behind a barrier. A path may pass through such a form, and the values still count from the given one.", "the_layer_alone_in_rev-vdW-DF2": {"copies_by_their_bonds": {"Al to 1 Al": 12, "Al to 5 Al": 6, "Al to 4 Al and 1 Ti": 6}, "contacts_of_bonding_length_between_copies": {"Al–Al": 72}}, "search": "The learned potential PET-MAD began 18 scans and 40 guesses with the bonds half made, and refined the lowest. DFT tried 3 of its lowest paths, and a lower one may exist. Moves between sites are taken to be faster than the step.", "known_errors": ["Against 15 barriers of small molecules on Ru, Rh, Ir and NiAl, derived from measurements (three are those of functionals that match molecular beams, one of them RPBE), the mean absolute error was 0.41 eV (46% of the mean size) in rev-vdW-DF2, 0.50 (55%) in r²SCAN+rVV10, 0.35 (39%) in optB88-vdW and 0.16 (18%) in RPBE. On average rev-vdW-DF2 put the 7 from the gas 0.56 eV (77%) too low, the 5 splittings on the surface 0.29 eV (31%) too low and the 3 recombinations 0.28 eV (22%) too high. In rev-vdW-DF2, 29 differences between them of over 0.2 eV (0.87 on average) were 58% off, and 86% had the right sign. So rev-vdW-DF2 missed our pass mark (0.2 eV and 25%, with differences under 50% off and 85% right in sign). RPBE met it. Trends between faces are barely tested. No measured case had a halogen, a precursor or a large ligand, or was on Mo or a silicide.", "In all 26 whole reactions that were checked against tabulated enthalpies (of metal halides, carbonyls and RuO₄), all four methods put the way from the gaseous precursor to the film too far uphill, by a mean 1.6 to 1.9 eV a molecule (47% to 57% of the mean size). Their spread doesn't show this error, and how it's shared among the steps is unknown.", "That check is of clean faces. Among spectators only two values were checked, water's binding among O on Ru and CO's barrier to burning among O on Rh (with 0.44 of a layer, against the measured 0.5), and the mean absolute error was 0.18 eV (20% of the mean size) in rev-vdW-DF2, 0.33 (37%) in r²SCAN+rVV10, 0.18 (21%) in optB88-vdW and 0.27 (30%) in RPBE. These are too few for a pass.", "A lower arrangement may exist. A fragment that is no step's reactant has seldom had such a start.", "Of 161 random states and tops on covered faces, a search twice as long from another seed found one lower by over 0.1 eV for 29 (18%), by 1.12 eV at most, and only a higher one for 25. It found one for 1 of the 2 that had none.", "In 14 random cases with no spin in the narrower cells, VASP's r²SCAN+rVV10 gave the saddles' heights over their two ends within 0.008 eV of this program's on average (1.0% of their mean size), and 0.04 eV at worst."], "outcome": "In DFT a rough band between a minimum of the reactants and one of the products showed no saddle above both, so the top is the highest minimum on it.", "top_above_the_free_molecule_eV": {"covered": {"rev-vdW-DF2": -0.62, "r²SCAN+rVV10": -0.7, "optB88-vdW": -0.71, "RPBE": 1.07, "range": "1.78 eV, 230% of their mean size (0.09 eV without RPBE)", "signs": "differ, but only by RPBE's"}, "clean": {"rev-vdW-DF2": -1.52, "r²SCAN+rVV10": -1.6, "optB88-vdW": -1.58, "RPBE": 0.36}}, "rise_of_the_top_from_the_clean_face_eV": {"rev-vdW-DF2": 0.89, "r²SCAN+rVV10": 0.9, "optB88-vdW": 0.87, "RPBE": 0.71, "range": "0.19 eV, 23% of their mean size (0.03 eV without RPBE)", "signs": "agree"}, "in_rev-vdW-DF2": {"apart": {}, "along_the_path": {"before": {"eV_against_the_top_on_the_structures_mesh": -0.55, "parting_Ti1–N6_Å": 2.15, "bonded": "Ti to 3 Al; N to 1 Al (×2)"}, "top": {"eV_against_the_top_on_the_structures_mesh": 0.0, "parting_Ti1–N6_Å": 3.69, "bonded": "Ti to 4 Al; N to 1 Al (×2); Cl to 1 Al"}, "after": {"eV_against_the_top_on_the_structures_mesh": 0.0, "parting_Ti1–N6_Å": 3.69, "bonded": "Ti to 4 Al; N to 1 Al (×2); Cl to 1 Al"}}, "at_the_top": {"bonds_to_the_slab_Å": {"Ti1–Al(l)": [2.86, 2.89, 2.9, 2.92], "N6–Al(l)": [1.84], "N15–Al(l)": [1.98], "Cl21–Al(l)": [2.46]}, "own_bonds_Å": {"C2–N6": 1.45, "N6–C7": 1.45, "Ti1–N15": 2.1, "C11–N15": 1.48, "N15–C16": 1.48, "Ti1–Cl20": 2.27, "Ti1–Cl21": 2.39}, "bader_charge_e": -1.37, "bader_charges_e": {"Ti1": 1.44, "C2": 0.35, "N6": -1.37, "C7": 0.34, "C11": 0.28, "N15": -1.36, "C16": 0.28, "Cl20": -0.6, "Cl21": -0.74}, "work_function_eV": {"the_layer_alone": 4.32, "with_it": 4.29}, "structure_Å": "Ti1 0.00 0.00 4.46; C2 -2.98 3.13 5.73; H3 -3.79 2.53 5.30; H4 -2.71 2.69 6.71; H5 -3.39 4.14 5.92; N6 -1.83 3.18 4.86; C7 -0.77 3.97 5.45; H8 -0.50 3.59 6.46; H9 -1.08 5.04 5.56; H10 0.14 3.95 4.83; C11 -1.38 -2.33 5.80; H12 -1.03 -1.95 6.78; H13 -0.60 -2.99 5.39; H14 -2.30 -2.92 5.96; N15 -1.67 -1.21 4.87; C16 -2.81 -0.44 5.40; H17 -3.70 -1.09 5.51; H18 -2.56 -0.01 6.39; H19 -3.07 0.38 4.71; Cl20 0.19 0.97 6.50; Cl21 1.80 -1.45 5.07; Al(l) 1.02 2.16 2.83; Al(l) -0.34 0.12 1.57; Al(l) -1.70 -1.82 3.00; Al(l) 1.09 -2.04 2.78; Al(l) -1.71 2.50 3.15"}}, "notes": ["In rev-vdW-DF2 the minimum just before the top lies 0.38 eV below the lowest state that the reactant's own search found, so no energy or rate is taken from that state."], "notes_on_the_results": {"doubts": ["Another path has a saddle in rev-vdW-DF2, at +0.31 eV from this top."]}, "run_times": ["a search for a fragment's layers with the learned potential PET-MAD (114 atoms): 1,811 s on 16 vCPUs (AMD EPYC).", "anneals by molecular dynamics, and relaxations with a learned potential, and not DFT (108 atoms): 63 s on one shared H100.", "relaxations with a learned potential, and not DFT (108 atoms): 2 s on one shared H100.", "rev-vdW-DF2 relaxation of a slab in our DFT code, 4 runs (108 atoms): 74 to 128 s each on 16 vCPUs (AMD EPYC, Intel Xeon).", "rev-vdW-DF2 single point on a slab in our DFT code, with a search for lower electronic states, 4 runs (108 to 129 atoms): 112 to 888 s each on 16 vCPUs (AMD EPYC, Intel Xeon).", "a search for a fragment's poses with the learned potential PET-MAD (129 atoms): 1,129 s on 16 vCPUs (AMD EPYC).", "a search for a step's saddles with the learned potential PET-MAD (129 atoms): 2,942 s on 16 vCPUs (AMD EPYC).", "rev-vdW-DF2 search for a saddle and its ends in our DFT code, with the learned potential PET-MAD choosing the steps (129 atoms): 5,907 s on 16 vCPUs (Intel Xeon).", "r²SCAN+rVV10 single point on a slab in our DFT code, with a search for lower electronic states, 2 runs (108 to 129 atoms): 224 to 442 s each on 16 vCPUs (Intel Xeon).", "optB88-vdW single point on a slab in our DFT code, with a search for lower electronic states, 2 runs (108 to 129 atoms): 90 to 147 s each on 16 vCPUs (AMD EPYC, Intel Xeon).", "RPBE single point on a slab in our DFT code, with a search for lower electronic states, 2 runs (108 to 129 atoms): 57 to 154 s each on 16 vCPUs (Intel Xeon).", "rev-vdW-DF2 force constants of an adsorbate by finite differences in our DFT code, 4 runs (129 atoms): 373 to 835 s each on 16 vCPUs (AMD EPYC, Intel Xeon)."]}